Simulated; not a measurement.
{"formula": "Li2BeF4", "space_group": "R-3", "property": "surface energy and band edges", "of": {"face": "(1 0 -1 1)", "termination": "Be, with Li at 0.70 Å beneath it as cut"}, "method": {"name": "r²SCAN on a slab, with HSE06 for the band edges that are marked so", "program": "dft", "known_error": "In our tests on ten faces, ionisation energies were on average 0.4 eV off in HSE06 and 0.8 in r²SCAN, and up to 1.1 and 1.7 too low (MgO), and seven faces' affinities 0.3 and 0.4 eV off on average, and up to 0.9 and 1.2; the surface energy is untested."}, "notes": ["The band edges are the crystal's own, and leave out the face's states in the gap.", "The cut isn't flat, but goes round some atoms.", "The cut breaks 6.2 Be–F (1.55 to 1.56 Å) and 6.2 Li–F (1.85 to 1.87 Å) bonds per nm², for the two new faces together.", "The slab is bare and stoichiometric. A learned potential (PET-OMat) chose its cut and starting positions, from which r²SCAN relaxed it, with its middle held. A reconstruction may have been missed.", "The remaining notes are on the crystal's structure and ground state.", "The gap of a halide in r²SCAN is typically 25 to 35% too narrow, by our tests."], "caution": "Some of these results are doubtful; see the notes after them.", "values": {"surface_energy_J_per_m2": 0.66, "ionisation_energy_eV": 9.04, "electron_affinity_eV": 0.45, "ionisation_energy_hse06_eV": 10.19, "electron_affinity_hse06_eV": 0.14, "filled_surface_states_above_valence_top_eV": 0.8, "tensile_surface_stress_averaged_over_directions_N_per_m": -0.2, "outer_atoms_move_out_from_slab_middle_A": {"Be": -1.51}}, "structure": {"cell": {"a": 13.257, "c": 8.856}, "sites": [["Li", "18f", 0.0168, 0.2078, 0.0851], ["Li", "18f", 0.0209, 0.2148, 0.4183], ["Be", "18f", 0.0157, 0.2122, 0.7504], ["F", "18f", 0.0057, 0.3237, 0.7512], ["F", "18f", 0.0762, 0.2046, 0.8963], ["F", "18f", 0.0827, 0.21, 0.6067], ["F", "18f", 0.1055, 0.2158, 0.2521]], "relaxed_in": "r²SCAN", "starting_structure": "a measured one from the Crystallography Open Database", "slab": {"atoms": 126, "thickness_A": 21.0, "surface_cell": {"a": 8.2, "b": 8.2, "gamma": 107.8}}}, "ground_state": {"method": "r²SCAN", "program": "dft", "energy_above_hull_meV_per_atom": 0, "magnetic_order": "none"}, "notes_on_the_results": {"notes": ["Relaxing forms new Be–F bonds of 1.52 Å in place of severed ones.", "It moves Be atoms by up to 1.5 Å, so the values are of a face that has rearranged, and may no longer end as it was cut.", "The gap is wider than any in our tests, so the band edges may be off by more than in those."]}, "run_times": {"this_property": ["The learned potential PET-OMat, first guess at the structure, which DFT may not use (42 atoms): 12 s on 4 vCPUs (Intel Xeon).", "The learned potential PET-OMat, screening and relaxations of candidate slabs, 4 runs: from 2.7 min (at most 128 atoms, 1 face) to 12 min (at most 200 atoms, 5 faces) on 16 vCPUs (AMD EPYC), summing to 25 min.", "r²SCAN relaxation in a fixed cell, 7 runs (4 k-points, cell with vacuum): from 38 s (126 atoms, 5 steps) to 1.7 min (126 atoms, 9 steps) on 16 vCPUs (Intel Xeon), summing to 7.8 min.", "r²SCAN single point, 11 runs: from 17 s (42 atoms, 42 k-points) to 2.0 min (210 atoms, 6 k-points, cell with vacuum) on 16 vCPUs (Intel Xeon), summing to 8.0 min.", "r²SCAN single point, 2 runs (42 atoms, 36 k-points): 30 s each on 4 vCPUs (Intel Xeon).", "r²SCAN single point with band energies, 3 runs (cell with vacuum): from 96 s (126 atoms, 9 k-points, bands at 20 k-points) to 4.3 min (210 atoms, 6 k-points, bands at 17 k-points) on 16 vCPUs (Intel Xeon), summing to 7.8 min.", "r²SCAN single point with band energies (42 atoms, 3×3×3 k-mesh, bands at 1 k-point): 16 s on 4 vCPUs (Intel Xeon).", "HSE06 single point with band energies (42 atoms, 3×3×3 k-mesh, bands at 1 k-point): 37 s on 16 vCPUs (Intel Xeon).", "HSE06 single point, 3 runs (cell with vacuum): from 1.8 min (84 atoms, 4 k-points) to 2.4 min (126 atoms, 2 k-points) on 16 vCPUs (Intel Xeon), summing to 6.5 min.", "Together these used 15 vCPU-hours.", "These runs were for 4 cuts of its faces together."]}}